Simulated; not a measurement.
{"formula": "Y2Co3NiAs4", "space_group": "P-4m2", "property": "altermagnetism and spin splitting", "method": {"name": "r²SCAN", "program": "dft", "known_error": "Its classing of a given order agreed with a second analysis for all 137 antiferromagnets in our tests, so it is as sure as the calculated order and structure."}, "notes": ["These values belong to the calculated collinear order, which may well not be the real one, and another order would have others.", "The remaining notes are on the crystal's structure and ground state.", "r²SCAN puts the magnetic metals Cr, Fe and Co too low in energy beside many of their compounds, so one that has been made can seem unstable, most of all where that element is among its competing phases.", "r²SCAN can give a metal moments that are too large, or that the real one lacks, and can choose the wrong order."], "caution": "The crystal's structure or ground state is in some doubt; see the notes after the results.", "values": {"is_altermagnet": false, "largest_spin_moment_within_a_sphere_μB": 1.33}, "structure": {"cell": {"a": 4.084, "c": 9.35}, "sites": [["Y", "2g", 0, 0.5, 0.2527], ["Co", "1a", 0, 0, 0], ["Co", "2g", 0, 0.5, 0.6134], ["Ni", "1b", 0.5, 0.5, 0], ["As", "1c", 0.5, 0.5, 0.5], ["As", "1d", 0, 0, 0.5], ["As", "2g", 0, 0.5, 0.8612]], "relaxed_in": "r²SCAN", "starting_structure": "a calculated one from the Alexandria database"}, "ground_state": {"method": "r²SCAN", "program": "dft", "energy_above_hull_meV_per_atom": 88, "magnetic_order": "antiferromagnetic", "kind_of_order_is_decided_in_this_method": false}, "notes_on_the_results": {"notes": ["In the calculated order, spins are parallel out to 9.13 Å, and opposed in all of the Co1–Co1 pairs at 9.35 Å and in all at 10.20 Å. An element's sites are numbered as they come in the structure. The real crystal's pattern can be another.", "It isn't an altermagnet, since a translation takes one spin's atoms to the other's, which makes the two spins' bands the same at every k-point. None of the orders that were searched is one.", "The remaining notes are on the crystal's structure and ground state.", "The magnetic order is undecided, since the lowest states are too close to rank with confidence."]}}